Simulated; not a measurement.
{"formula": "La4Ge3", "space_group": "I-43d", "property": "plasma frequency and Fermi velocity", "method": {"name": "r²SCAN", "program": "The DFT code and BoltzTraP2 26.3.1", "known_error": "In our tests on 28 metals, its plasma frequencies missed the measured ones by 13% in the median and were mostly too high, most of all in the magnets Fe and FeSn, at 1.7 and 2.6 times the measured."}, "notes": ["BoltzTraP2 interpolated the bands from 145 irreducible k-points. The sums over the Fermi surface are at 300 K, without spin–orbit coupling. The plasma frequency is Drude's, unscreened. All electrons are taken to have one mean free path λ, which isn't calculated. Correlations that make electrons heavier are left out."], "caution": "Some of these results are doubtful; see the notes after them.", "structure": {"cell": {"a": 9.397}, "sites": [["La", "16c", 0.0656, 0.0656, 0.0656], ["Ge", "12a", 0.375, 0, 0.25]], "relaxed_in": "r²SCAN", "starting_structure": "a calculated one from the Open Quantum Materials Database"}, "values": {"plasma_frequency_eV": 0.46, "rms_fermi_velocity_1e5_m_per_s": 3.56, "resistivity_times_mean_free_path_1e-16_ohm_m2": 909}, "ground_state": {"method": "r²SCAN", "program": "dft", "energy_above_hull_meV_per_atom": 0, "magnetic_order": "none"}, "notes_on_the_results": {"notes": ["In this method it has few carriers, whose number rests on a slight overlap of the bands, so these figures are only rough.", "The remaining notes are on the crystal's structure and ground state.", "The ground state's bands, in r²SCAN, touch or overlap only slightly, and that functional can close a real gap."]}, "run_times": {"this_property": ["r²SCAN single point with band energies (14 atoms, 5×5×5 k-mesh, bands at 16 k-points): 34 s on 4 vCPUs (AMD EPYC).", "r²SCAN single point with band energies, 6 runs (14 atoms, 5×5×5 k-mesh): from 15 s (bands at 29 k-points) to 58 s (bands at 320 k-points) on 16 vCPUs (AMD EPYC), summing to 4.0 min.", "BoltzTraP2, band interpolation and Boltzmann transport, 4 runs (14 atoms, 9 bands): from 2 s (16 irreducible k-points) to 4 s (145 irreducible k-points) on 4 vCPUs (AMD EPYC), summing to 12 s.", "Together these used 68 vCPU-minutes."]}}